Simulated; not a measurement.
{"formula": "La3CdAlS7", "space_group": "P6_3", "property": "refractive index and optical absorption", "method": {"name": "r²SCAN by independent particles, moved to HSE06's gap, without excitons, local fields, phonons or spin–orbit coupling", "program": "dft", "known_error": "In our tests on 54 crystals with direct gaps over 1.2 eV, it missed the refractive index measured below the gap by 3% on average, while Abbe numbers were about a quarter too high, and absorption near the edge was often only half the measured."}, "notes": ["r²SCAN misplaces the f levels of La, so the transitions from or to them are unreliable.", "The onsets share the error of HSE06's gap. In our tests on 150 semiconductors to which it gave 1 to 4 eV, HSE06 missed the measured gap by 0.3 eV on average, and was up to about 1 eV too narrow in ionic ones.", "Coordinates of k are in the reciprocal axes of the conventional cell.", "The remaining notes are on the crystal's structure and ground state.", "The gap in r²SCAN is typically 20 to 30% too narrow, by our tests."], "values": {"refractive_index_at_long_wavelengths": 2.48, "electronic_permittivity": 6.13, "refractive_index_at_589_nm": 2.61, "refractive_index_at_589_nm_by_polarisation": {"across c": 2.62, "along c": 2.61}, "birefringence_at_long_wavelengths": 0.01, "birefringence_at_589_nm": 0.01, "abbe_number": 14, "onset_of_direct_absorption_at_1_per_μm_eV": 3.63, "onset_above_band_gap_eV": 0.29, "onset_of_direct_absorption_at_10_per_μm_eV": 3.9, "direct_absorption_at_589_nm_per_μm": 0, "efficiency_of_an_ideal_solar_cell_0.5_μm_thick_by_direct_absorption_percent": 1.0}, "structure": {"cell": {"a": 10.26, "c": 6.2}, "sites": [["La", "6c", 0.1405, 0.3775, 0], ["Cd", "2a", 0, 0, 0.2839], ["Al", "2b", "1/3", "2/3", 0.4206], ["S", "2b", "1/3", "2/3", 0.7811], ["S", "6c", 0.095, 0.2481, 0.5484], ["S", "6c", 0.1037, 0.5825, 0.273]], "relaxed_in": "r²SCAN", "starting_structure": "a calculated one from the Materials Project"}, "ground_state": {"method": "r²SCAN", "program": "dft", "energy_above_hull_meV_per_atom": 10, "magnetic_order": "none"}, "notes_on_the_results": {"notes": ["Every transition is moved up by 0.60 eV, which makes the least direct gap 3.43 eV, as in HSE06. The band gap in HSE06 is 3.34 eV, and without phonons nothing is absorbed between the two.", "The transition across r²SCAN's least direct gap, at a point near k = (0.4, 0.18, 0), is weak: its Kane energy 2|p|²/m is 0.05 eV, as a mean over polarisations (0.08 across c and 0.00 along c). The first transition at that point whose mean Kane energy is 1 eV or more lies 0.77 eV higher.", "Some polarisation reaches 1 per μm at 3.61 eV, and at 3.74 eV all of them do, a spread of 0.12 eV. By axis, it is first reached at 3.61 eV across c and 3.74 eV along c.", "Up to 10 eV, the mean ε₂, smoothed, has a peak of 9.5 at 7.1 eV."]}, "run_times": {"this_property": ["HSE06 single point with band energies (24 atoms, 36 k-points, bands at 5 k-points): 83 s on 32 vCPUs (Intel Xeon).", "r²SCAN single point with independent-particle optics, 2 runs (24 atoms, 45 k-points): 75 s (1 k-point for the optics, 119 empty bands) and 25 min (176 empty bands) on 4 vCPUs (AMD EPYC).", "Together these used 2.5 vCPU-hours."]}}